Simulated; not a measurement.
{"series": "Si atoms through openings in monolayer 1H-MoS₂", "what_changes": "the opening", "about": "These values are gathered from the members' own records, and the series may have further members that aren't given here. A pair of members is compared in the methods that have both. The methods disagree on it if two put it in opposite orders, each by more than any stated margin, and it's otherwise too close to tell if one is within that margin. Signs are counted likewise. A percentage is null where the mean size is within the margin. Agreement between methods doesn't show that they're right.", "quantities": [{"quantity": "the barrier for one neutral atom to pass through, from where it lands on the upper face (0 where it falls into the opening; a low one can hide a deep trap, as it leaves out the energy to get away), in eV", "methods_and_checks": ["Plane-wave PAW DFT in VASP 6.6.1, on a neutral, free-standing sheet. r²SCAN+rVV10 (in TaS₂ and NbS₂, rev-vdW-DF2) relaxed the minima and paths, which the learned potential PET-MAD-S 1.6 proposed, and the other functionals are single points at its structures. Energies are static, with no zero-point terms. This kind missed its only measured barrier: r²SCAN+rVV10 gives 4.2 eV for H through flat graphene, four times the 1.0 eV that one lab infers for it (Sun et al., arXiv:1912.09220), perhaps of another process. H's binding to graphene is within 3% of a value inferred from its lifetime on graphite, and Si's bond in graphene's vacancy within 4% of its imaged length. Six of seven observed sites or moments are right. The exception is H on h-BN, which is seen on B in a thin film, and here rests unbonded. Nothing is checked for the chalcogenides, or for a barrier at a defect. The search can miss a lower path or minimum. Two random cases that were searched again, harder and from another seed, gave the same within 1 meV, which is too few to say how often. The cell's size is still untested for atoms. The other functionals are at the main one's lattice constant, so part of their spread is strain. In graphene and h-BN, RPBE gains about 0.8 eV for each Å by which the sheet's bonds lengthen in all, which can be most of a low barrier, and rev-vdW-DF2 a third of that. "], "members": [{"member": "no defect", "note": "In r²SCAN+rVV10 the top lies 1.0 eV over the free atom, so a landed atom leaves the sheet more easily than it passes, unless leaving has as high a barrier, which wasn't calculated. In r²SCAN+rVV10 the cell's moment is 2 μB at the upper landing and 0 at the top, so the barrier assumes that the spin changes freely on the way.", "r²SCAN+rVV10": 2.51, "HSE06+D3(BJ)": 1.95, "rev-vdW-DF2": 2.59, "RPBE+D3(0)": 2.7}, {"member": "two S vacancies, one in each face and as close as they can be", "note": "In r²SCAN+rVV10 the top lies 1.7 eV under the free atom, so the barrier and any rate are only those of moving between two bound sites, and not of getting free. In r²SCAN+rVV10 the cell's moment is 0 μB at the upper landing and 4 at the top, so the barrier assumes that the spin changes freely on the way. From above the atom first stopped at a height of 2.1 Å, but a way with no hump of over 0.1 eV leads on from there to a minimum that is 0.72 eV lower, in r²SCAN+rVV10 on the quicker settings, if the spin changes freely. So that minimum is taken as the landing.", "r²SCAN+rVV10": 2.48, "HSE06+D3(BJ)": 2.39, "rev-vdW-DF2": 2.75, "RPBE+D3(0)": 2.65}], "agreement": {"margin": 0.1, "all methods": {"on_each_member's_sign": {"agree": 2, "disagree": 0}, "on_each_pair's_order": {"agree": 0, "disagree": 0, "too_close_to_tell": 1}}, "HSE06+D3(BJ) against r²SCAN+rVV10": {"on_each_member's_sign": {"agree": 2, "disagree": 0}, "on_each_pair's_order": {"agree": 0, "disagree": 0, "too_close_to_tell": 1}, "mean_difference": -0.325, "mean_absolute_difference_as_percent_of_the_mean_size": 13.0, "mean_absolute_difference_in_changes_between_members_as_percent_of_their_mean_size": null}, "rev-vdW-DF2 against r²SCAN+rVV10": {"on_each_member's_sign": {"agree": 2, "disagree": 0}, "on_each_pair's_order": {"agree": 0, "disagree": 0, "too_close_to_tell": 1}, "mean_difference": 0.175, "mean_absolute_difference_as_percent_of_the_mean_size": 7.0, "mean_absolute_difference_in_changes_between_members_as_percent_of_their_mean_size": null}, "RPBE+D3(0) against r²SCAN+rVV10": {"on_each_member's_sign": {"agree": 2, "disagree": 0}, "on_each_pair's_order": {"agree": 0, "disagree": 0, "too_close_to_tell": 1}, "mean_difference": 0.18, "mean_absolute_difference_as_percent_of_the_mean_size": 7.2, "mean_absolute_difference_in_changes_between_members_as_percent_of_their_mean_size": null}}}, {"quantity": "the atom's binding energy in the deepest minimum that was found at the opening with the sheet's atoms in their places, from the free atom (positive where it binds), in eV", "methods_and_checks": ["Plane-wave PAW DFT in VASP 6.6.1, on a neutral, free-standing sheet. r²SCAN+rVV10 (in TaS₂ and NbS₂, rev-vdW-DF2) relaxed the minima and paths, which the learned potential PET-MAD-S 1.6 proposed, and the other functionals are single points at its structures. Energies are static, with no zero-point terms. This kind missed its only measured barrier: r²SCAN+rVV10 gives 4.2 eV for H through flat graphene, four times the 1.0 eV that one lab infers for it (Sun et al., arXiv:1912.09220), perhaps of another process. H's binding to graphene is within 3% of a value inferred from its lifetime on graphite, and Si's bond in graphene's vacancy within 4% of its imaged length. Six of seven observed sites or moments are right. The exception is H on h-BN, which is seen on B in a thin film, and here rests unbonded. Nothing is checked for the chalcogenides, or for a barrier at a defect. The search can miss a lower path or minimum. Two random cases that were searched again, harder and from another seed, gave the same within 1 meV, which is too few to say how often. The cell's size is still untested for atoms. The other functionals are at the main one's lattice constant, so part of their spread is strain. In graphene and h-BN, RPBE gains about 0.8 eV for each Å by which the sheet's bonds lengthen in all, which can be most of a low barrier, and rev-vdW-DF2 a third of that. "], "members": [{"member": "no defect", "note": "In r²SCAN+rVV10 a minimum with an atom of the sheet out of its place lies 0.92 eV deeper.", "r²SCAN+rVV10": 1.53, "HSE06+D3(BJ)": 1.67, "rev-vdW-DF2": 1.55, "RPBE+D3(0)": 1.58}, {"member": "two S vacancies, one in each face and as close as they can be", "r²SCAN+rVV10": 4.2, "HSE06+D3(BJ)": 4.93, "rev-vdW-DF2": 4.14, "RPBE+D3(0)": 3.9}], "agreement": {"margin": 0.1, "all methods": {"on_each_member's_sign": {"agree": 2, "disagree": 0}, "on_each_pair's_order": {"agree": 1, "disagree": 0}}, "HSE06+D3(BJ) against r²SCAN+rVV10": {"on_each_member's_sign": {"agree": 2, "disagree": 0}, "on_each_pair's_order": {"agree": 1, "disagree": 0}, "mean_difference": 0.435, "mean_absolute_difference_as_percent_of_the_mean_size": 15.2, "mean_absolute_difference_in_changes_between_members_as_percent_of_their_mean_size": 22.1}, "rev-vdW-DF2 against r²SCAN+rVV10": {"on_each_member's_sign": {"agree": 2, "disagree": 0}, "on_each_pair's_order": {"agree": 1, "disagree": 0}, "mean_difference": -0.02, "mean_absolute_difference_as_percent_of_the_mean_size": 1.4, "mean_absolute_difference_in_changes_between_members_as_percent_of_their_mean_size": 3.0}, "RPBE+D3(0) against r²SCAN+rVV10": {"on_each_member's_sign": {"agree": 2, "disagree": 0}, "on_each_pair's_order": {"agree": 1, "disagree": 0}, "mean_difference": -0.125, "mean_absolute_difference_as_percent_of_the_mean_size": 6.1, "mean_absolute_difference_in_changes_between_members_as_percent_of_their_mean_size": 13.1}}}]}